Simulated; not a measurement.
{"formula": "TeO2", "space_group": "P-1", "property": "dielectric response", "method": {"name": "r²SCAN perturbation theory, at 0 K", "program": "dft", "known_error": "In our tests against measurements, in r²SCAN, electronic permittivities of main-group and closed-shell compounds were typically 4% too high (65 crystals), and static ones under 20 were 4% off (85, mostly measured at room temperature)."}, "notes": ["The indices and the reflectance, at normal incidence, hold well below the gap and above the vibrations, and the polarisability is by Clausius and Mossotti's relation. A single permittivity is a mean over directions, and the single index and the reflectance follow from the mean electronic permittivity. The principal indices are listed lowest first, and the birefringence is their spread.", "Tensors have x along a and y in the plane of a and b, and a Born tensor is that of the atom at its site's listed position, with a row for each direction of the field. An element's sites are numbered in the structure's order.", "The listed frequencies are harmonic, at Γ and transverse, with each degenerate set given once. Stability away from Γ wasn't calculated.", "The values leave out spin–orbit coupling.", "The remaining notes are on the crystal's structure and ground state.", "The gap in r²SCAN is typically 20 to 30% too narrow, by our tests."], "caution": "Some of these results are doubtful; see the notes after them.", "structure": {"cell": {"a": 5.794, "b": 7.071, "c": 7.866, "alpha": 73.79, "beta": 93.96, "gamma": 69.18}, "sites": [["Te", "2i", 0.0424, 0.4615, 0.2504], ["Te", "2i", 0.2472, 0.8218, 0.9763], ["Te", "2i", 0.3876, 0.8699, 0.4121], ["O", "2i", -0.0259, 0.8538, 0.1124], ["O", "2i", 0.0949, 0.1718, 0.2648], ["O", "2i", 0.2548, 0.497, 0.0793], ["O", "2i", 0.282, 0.4056, 0.4534], ["O", "2i", 0.3924, 0.9833, 0.6323], ["O", "2i", 0.4647, 0.8177, 0.1709]], "relaxed_in": "r²SCAN", "starting_structure": "a calculated one from the Open Quantum Materials Database"}, "values": {"static_permittivity": 19.0, "electronic_permittivity": 4.61, "ionic_permittivity": 14.4, "refractive_index": 2.15, "principal_refractive_indices": [1.892, 2.222, 2.304], "birefringence": 0.412, "reflectance_below_the_gap": 0.133, "electronic_polarisability_Å3_per_formula_unit": 6.17, "static_permittivity_tensor": [[9.64, 0.76, 6.49], [0.76, 24.2, -8.5], [6.49, -8.5, 23.3]], "electronic_permittivity_tensor": [[3.91, 0.21, 0.6], [0.21, 4.94, -0.25], [0.6, -0.25, 4.98]], "born_charges_e": [{"site": "Te1", "mean": 3.91, "tensor": [[2.75, 0.7, 0.09], [1.28, 4.45, -1.13], [-0.19, -0.16, 4.52]]}, {"site": "Te2", "mean": 4.66, "tensor": [[4.4, 0.46, 0.86], [0.48, 5.15, 0.08], [1.19, -0.65, 4.43]]}, {"site": "Te3", "mean": 4.77, "tensor": [[3.06, -0.3, 1.7], [-0.91, 5.38, -0.04], [1.69, -0.2, 5.86]]}, {"site": "O1", "mean": -2.17, "tensor": [[-1.63, 0.39, 0.26], [0.32, -3.46, 0.66], [-0.15, 1.13, -1.42]]}, {"site": "O2", "mean": -2.5, "tensor": [[-1.58, -0.21, -0.8], [-0.23, -3.97, 0.7], [-0.91, 1.14, -1.95]]}, {"site": "O3", "mean": -2.23, "tensor": [[-1.9, -0.36, 0.44], [-1.22, -2.4, 1.02], [1.17, 0.25, -2.39]]}, {"site": "O4", "mean": -2.16, "tensor": [[-1.81, 0.51, -0.87], [0.89, -1.81, 0.76], [-1.89, 0.74, -2.86]]}, {"site": "O5", "mean": -1.98, "tensor": [[-1.78, -0.55, 0], [-0.61, -1.79, -0.46], [-0.46, -0.9, -2.35]]}, {"site": "O6", "mean": -2.3, "tensor": [[-1.5, -0.63, -1.67], [0, -1.55, -1.59], [-0.45, -1.35, -3.85]]}], "infrared_active_frequencies_cm-1": [81, 93, 117, 124, 138, 152, 168, 195, 219, 239, 271, 288, 301, 344, 379, 419, 424, 467, 552, 562, 600, 665, 686, 737], "permittivity_that_each_adds": [0.6, 0.07, 1.08, 0.63, 1.62, 1.45, 0.48, 0.42, 0.84, 2.4, 1.01, 0.39, 1.19, 0.34, 0.45, 0.13, 0.08, 0.1, 0.38, 0.33, 0.13, 0.2, 0.08, 0.03], "other_optical_frequencies_cm-1": [60, 79, 86, 111, 130, 140, 157, 169, 193, 214, 216, 243, 259, 283, 313, 339, 365, 376, 422, 494, 502, 531, 607, 635, 674, 689, 723], "highest_polar_longitudinal_frequency_cm-1": 756}, "measured": ["Measured on TeO2 (alpha, tetragonal paratellurite, P41212): electronic permittivity 5.38 (single crystal, along c, 300 K, FT-IR reflectance).", "Measured on TeO2 (alpha-TeO2 tetragonal, P41212): highest zone-centre phonon 784 cm⁻¹ (single crystal, polarized Raman).", "Measured on TeO2 (P43212): highest zone-centre phonon 786 cm⁻¹ (single crystal, 85 K, Raman scattering).", "Measured on TeO2 (paratellurite, P41212): refractive index 2.41 (single crystal).", "Measured on TeO2 (P41212): refractive index 2.27 (at 633 nm).", "Measured on TeO2 (tellurite, Pbca): size of the birefringence 0.35 (single crystal, at 671 nm).", "Measured on TeO2 (P41212): static permittivity 23.4 (single crystal, 298 K)."], "ground_state": {"method": "r²SCAN", "program": "dft", "energy_above_hull_meV_per_atom": 27, "magnetic_order": "none"}, "notes_on_the_results": {"notes": ["The k-mesh may be coarse for the vibrations. It wasn't refined further, since a small error in their forces would change the static permittivity by under 4%.", "Light that passes straight through the layers has indices of 2.215 and 2.303, which differ by 0.088.", "For a field straight across the layers the static permittivity is 6.17. Of the 14.4 that the ions add to the mean permittivity, 2.40 comes from the vibration at 239 cm⁻¹ (kinetic energy 86% O and 14% Te), 1.62 from that at 138 cm⁻¹ (50% O and 50% Te) and 1.45 from that at 152 cm⁻¹ (59% Te and 41% O). The lowest vibration that adds 0.1 or more is at 81 cm⁻¹ (84% Te and 16% O), and adds 0.60. The polar vibrations' mean frequency, weighted by what each adds and taken over inverse squares, is 170 cm⁻¹.", "The lowest optical vibration's kinetic energy is 73% Te and 27% O, and the highest one's 92% O.", "The structure's symmetry forbids piezoelectricity.", "The remaining notes are on the crystal's structure and ground state.", "The crystal's relaxation moved far from the starting structure.", "The crystal lies 27 meV per atom above another structure of this formula, a measured one (COD 1520934) in space group P2_12_12_1, whose strongest bonds, judged by their lengths, form a three-dimensional network.", "Another structure of this formula, a measured one (COD 1530871) in space group P4_32_12, whose strongest bonds, judged by their lengths, form a three-dimensional network, lies 26 meV per atom below the crystal."]}, "run_times": {"this_property": ["r²SCAN DFPT Γ-point phonons, permittivity and Born charges with their ground state (18 atoms, 36 k-points, further k-points of its own for the field's response): 33 s on 16 vCPUs (AMD EPYC)."]}}